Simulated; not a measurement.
{"formula": "Hf2(CN2)N2", "space_group": "P-3m1", "property": "point defect", "of": {"defect": "Zr on Hf's site"}, "method": {"name": "DD-RSH-CAM supercell at one k-point, with the atoms held where r²SCAN left them after a search in PBEsol, and corrected for its size", "program": "VASP 6.6.1, with our DFT code for the band gap and the permittivities, and pydefect 0.10.1 for the correction", "known_error": "Only four levels of V to Ni in semiconductors were checked, which were 0.5 eV from measured ones on average and up to 1.2; those tests had no 4d or 5d guest."}, "notes": ["Charges from +2 to −2 were calculated, in a supercell of 63 atoms whose images lie 10.1 Å apart. There, at one mean-value k-point, away from Γ, VASP relaxed 17 defect structures with PBEsol, and then, with r²SCAN, the best at each charge that the defect held. A relaxation stops, often at its first step in the second functional, once it is predicted to gain under 4 meV more in the first or 8 meV in the second, and that gain is counted. One that runs out of steps may have up to 50 meV left. The size correction (after Kumagai and Oba) uses a static permittivity of 16.9 to 18.3 by axis.", "An electron that might trap itself beside it wasn't sought.", "The remaining notes are on the crystal's structure and ground state.", "The gap in r²SCAN is typically 20 to 30% too narrow, by our tests."], "caution": "Some of these results are doubtful; see the notes after them.", "values": {"stable_charges": null, "transition_levels": null}, "structure": {"cell": {"a": 3.515, "c": 8.04}, "sites": [["Hf", "2d", "1/3", "2/3", 0.3358], ["C", "1a", 0, 0, 0], ["N", "2c", 0, 0, 0.1524], ["N", "2d", "1/3", "2/3", 0.6057]], "relaxed_in": "r²SCAN", "starting_structure": "a calculated one, made by putting other elements into a structure from the Materials Project or the Crystallography Open Database and relaxing it with the learned potential PET-OMat"}, "ground_state": {"method": "r²SCAN", "program": "our DFT code", "energy_above_hull_meV_per_atom": 0, "magnetic_order": "none"}, "notes_on_the_results": {"notes": ["VASP then ran DD-RSH-CAM on four of the defect's structures and on the perfect cell, with the atoms held. Those are the states that were stable in r²SCAN or might become so, with any other spin that lay lowest in PBEsol but that neither of the two could hold, and the hybrid hasn't tested any other charge. The valence-band top is the perfect cell's highest level, moved by r²SCAN's step from its k-point to the true top, and the gap of 4.0 eV is DD-RSH-CAM's by our DFT code. These values leave out spin–orbit coupling, which hardly changes the ground state's gap. DD-RSH-CAM's share of exact exchange falls from 100% at short range to 17% at long range, which is the inverse of the crystal's electronic permittivity, and is half way between at 0.3 Å. Where a band edge is made of d levels whose shell isn't full, DD-RSH-CAM's gap can be far too wide: by 1 to 3 eV in the monoxides from MnO to NiO (Liu et al., 2020, J. Phys.: Condens. Matter 32, 015502). In our tests it is 0.7 eV too wide in TiO₂, whose shell is empty, and in LiCoO₂, whose cobalt has no moment, it is 6.5 eV where HSE06 gives 4.2.", "Its levels in DD-RSH-CAM aren't settled, since at a charge of −1 a carrier has a wide orbital, which in so small a cell gains up to 0.3 eV too much by exchange with itself.", "Counting from the valence-band top, the study from r²SCAN's energies, in HSE06's gap of 3.5 eV, has (+2/0) unsettled at 0.03 eV.", "These further numbers aren't settled. By DD-RSH-CAM's own states, at +2, 0, −1 and −2, (+2/0) lies 0.36 eV above the valence-band top, and (0/−1) lies 0.09 eV below the conduction-band bottom. The energy of so spread an electron depends on the cell. At its one k-point, the perfect crystal's lowest empty level lies 0.38 eV above the conduction-band bottom, and the electron gains up to 0.33 eV by exchange with itself."]}, "run_times": {"this_property": ["Our DFT code, r²SCAN DFPT permittivity and Born charges with their ground state (7 atoms, 144 k-points, further k-points of its own for the field's response): 27 s on 4 vCPUs (AMD EPYC).", "Our DFT code, RPA@r²SCAN dielectric matrix at one q-point with its ground state (7 atoms, 9 k-points, 772 empty bands, 150 eV screening cutoff): 9 s on 4 vCPUs (AMD EPYC).", "Our DFT code, DD-RSH-CAM single point (7 atoms, 144 k-points): 36 s on 16 vCPUs (AMD EPYC).", "Our DFT code, DD-RSH-CAM's screened stand-in single point with band energies (7 atoms, 144 k-points, bands at 1 k-point): 37 s on 16 vCPUs (AMD EPYC).", "Our DFT code, r²SCAN single point (7 atoms, 144 k-points): 6 s on 4 vCPUs (AMD EPYC).", "Our DFT code, HSE06 single point with band energies (7 atoms, 144 k-points, bands at 1 k-point): 23 s on 16 vCPUs (AMD EPYC).", "Our DFT code, r²SCAN single point with band energies (7 atoms, 243 k-points, bands at 4 k-points): 6 s on 4 vCPUs (AMD EPYC).", "Our DFT code, r²SCAN DFPT Γ-point phonons, permittivity and Born charges with their ground state (7 atoms, 144 k-points, further k-points of its own for the field's response): 16 s on 16 vCPUs (AMD EPYC).", "pydefect, finite-size charge corrections, 22 runs: 2 to 3 s each on 4 vCPUs (AMD EPYC), summing to 59 s.", "Its runs, timed or not, include those on the perfect crystal, and the semilocal search for the defect's structures."]}}